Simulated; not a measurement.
{"formula": "Ta5Fe", "space_group": "P4/mmm", "property": "relaxed structure and formation energy", "method": {"name": "r²SCAN", "program": "dft", "known_error": "On magnetic metals in our tests, it missed measured formation enthalpies by 0.08 eV per atom and volumes by 2% on average. Its competing phases and elements may have used any of our builds. Put on one zero, their energies agreed within 0.13 meV per atom in nine of ten, but about one magnetic run in fifty ended in another state."}, "notes": ["A learned potential took the relaxation's first steps, and DFT finished it. No distortion of lower symmetry was looked for, except any that an order of spins or orbitals brings, so the crystal may be unstable against one.", "The values with spin–orbit coupling rest on a further run, with no atom moved and the spins started along c. All the others leave it out.", "The hull is built from a list of measured and predicted phases of these elements, in the same method. Most of those were relaxed by a learned potential and then loosely by DFT, which in a few left the potential's cell as it was.", "In our tests the cohesive energies of 22 transition metals missed by 0.4 eV per atom on average, and a compound carries its elements' errors in proportion.", "The states at the Fermi level are averaged over about 0.1 eV.", "A label such as Ta1 counts that element's sites, in the structure's order.", "The formation energy is relative to bcc Ta and ferromagnetic bcc Fe.", "Our list of phases has no other structure of this formula, so none was compared.", "r²SCAN puts the magnetic metals Cr, Fe and Co too low in energy beside many of their compounds, so one that has been made can seem unstable, most of all where that element is among its competing phases. In our tests, the formation energies of CoSb, Co₂P, Zr₂Co, HfCo₂, FeGe, FeSi and Cr₃Si lay about 0.1 to 0.2 eV per atom above measured ones, but those of Pt's alloys with Cr or Fe (CrPt₃, FePt, FePt₃ and Fe₃Pt) lay about as far below.", "r²SCAN can give a metal moments that are too large, or that the real one lacks, and can choose the wrong order."], "structure": {"cell": {"a": 3.206, "c": 9.849}, "sites": [["Ta", "1a", 0, 0, 0], ["Ta", "2g", 0, 0, 0.3486], ["Ta", "2h", 0.5, 0.5, 0.1724], ["Fe", "1d", 0.5, 0.5, 0.5]], "relaxed_in": "r²SCAN", "before_relaxation": {"source": "a calculated one from the Alexandria database", "space_group": "P4/mmm", "cell": {"a": 3.216, "c": 9.871}, "sites": [["Ta", "1a", 0, 0, 0], ["Ta", "2g", 0, 0, 0.3486], ["Ta", "2h", 0.5, 0.5, 0.1727], ["Fe", "1d", 0.5, 0.5, 0.5]]}}, "values": {"formation_energy_eV_per_atom": -0.001, "energy_above_hull_meV_per_atom": 38, "cohesive_energy_eV_per_atom": 7.41, "band_gap_eV": 0.0, "states_at_fermi_level_per_eV_per_atom": 0.85, "unenhanced_sommerfeld_coefficient_mJ_per_K2_per_mol_of_atoms": 2.01, "density_g_per_cm3": 15.75, "volume_Å3_per_atom": 16.88, "magnetic_order": "antiferromagnetic", "kind_of_order_is_decided_in_this_method": true, "net_moment_μB_per_formula_unit": 0.0, "formation_energy_with_spin_orbit_eV_per_atom": -0.007, "band_gap_with_spin_orbit_eV": 0.0, "states_at_fermi_level_with_spin_orbit_per_eV_per_atom": 0.88, "dimensions_of_bonding": 3, "is_polar": false, "nearest_neighbours_Å": {"Ta–Fe": 2.71, "Ta–Ta": 2.83}, "neighbours": {"Ta1": "14 Ta (8 at 2.83, 4 at 3.21 and 2 at 3.43 Å)", "Ta2": "4 Fe at 2.71 Å and 10 Ta at 2.86 to 3.43 Å", "Ta3": "13 Ta (8 at 2.83 to 2.86 and 5 at 3.21 to 3.40 Å) and 1 Fe at 3.23 Å", "Fe": "10 Ta (8 at 2.71 and 2 at 3.23 Å) and 4 Fe at 3.21 Å"}, "lowest_mixture_of_other_formulas": [{"formula": "Ta", "space_group": "P-42_1m", "share_of_atoms": 0.639, "formation_energy_eV_per_atom": -0.01, "lies_below_the_elements_reference": true, "structure_is_from": "the Materials Project"}, {"formula": "Ta7Fe6", "space_group": "R-3m", "share_of_atoms": 0.361, "formation_energy_eV_per_atom": -0.089, "structure_is_from": "the Materials Project"}], "energy_above_that_mixture_meV_per_atom": 38}, "notes_on_the_results": {"notes": ["The relaxed crystal is itself among the listed phases, one from Alexandria."]}, "run_times": {"relaxation_and_ground_state": ["The learned potential PET-OMat, first guess at the structure, which DFT may not use (6 atoms): 10 s on 4 vCPUs (AMD EPYC).", "r²SCAN single point, 16 runs: from 7 s (6 atoms, 324 k-points, light settings) to 28 s (12 atoms, 200 k-points, spin-polarised, light settings) on 4 vCPUs (AMD EPYC), summing to 4.7 min.", "r²SCAN single point, 3 runs (spin-polarised): from 14 s (24 atoms, 121 k-points, light settings) to 29 s (24 atoms, 96 k-points, light settings) on 16 vCPUs (AMD EPYC), summing to 59 s.", "r²SCAN relaxation (6 atoms, 384 k-points, spin-polarised, 5 steps): 9 s on 16 vCPUs (AMD EPYC).", "r²SCAN single point (6 atoms, 288 k-points, spin-polarised, light settings): 25 s on 4 vCPUs (AMD EPYC).", "r²SCAN single point with band energies (12 atoms, 484 k-points, bands at 126 k-points, spin-polarised): 24 s on 16 vCPUs (AMD EPYC).", "r²SCAN single point with density of states (12 atoms, 98 k-points, 784-point k-mesh for the density of states, spin-polarised): 17 s on 16 vCPUs (AMD EPYC).", "r²SCAN+SOC single point with density of states (12 atoms, 98 k-points, 784-point k-mesh for the density of states): 38 s on 16 vCPUs (AMD EPYC).", "Together these used 60 vCPU-minutes."]}}